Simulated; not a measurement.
{"material": "amorphous Ga₀.₉Sr₀.₁O₁.₄₅ on GaN", "family": "amorphous insulators on GaN and silicon carbide", "design": {"channel": "GaN", "host": "Ga", "guest": "Sr", "share": 0.1, "nitrogen": 0}, "what": "one cell of amorphous Ga₀.₉Sr₀.₁O₁.₄₅", "formula": "Ga44Sr5O71", "method": "Quenched from the melt with the learned potential PET-MAD, which also gave the vibrations, and relaxed with its cell in r²SCAN (our DFT code). The gap with vibrations is from one snapshot, so its difference from the gap at rest is noisy. A gap is at Γ. It passes over one filled level for every 20 anions, and up to as many empty ones that are spread over fewer than ten atoms. The optical permittivity is from r²SCAN in VASP.", "check_against_measurements": {"summary": "Barriers for holes were compared with 18 photoemission values from three groups, mostly of simple oxides on GaN. A change of insulator within one group's values was 0.63 eV off, against 1.03 eV for predicting no change, but among the metal oxides alone it was hardly better than predicting no change. Barriers for electrons failed the same check (1.6 eV off, no better than no change), and oxynitrides, the interface's own dipole and the other properties are unchecked.", "properties": {"barrier for holes": {"bar": "missed, with an error in a change of 0.63 eV, where 0.5 was allowed and predicting no change gives 1.03", "least_change_taken_as_resolved": "0.65 eV"}}, "failed": {"barrier for electrons": "an error in a change of 1.63 eV, against a bar of 0.50 and 1.60 for predicting no change"}}, "known_limit": "Against 12 measured cases on GaN and SiC, ten of this method's conduction edges were within about 0.8 eV, as often high as low. MgO's was about 3 eV too low, and that of an oxide of Al and Ti 1.5 eV too high. So a change in the barrier for electrons between insulators was no better than predicting none.", "caveats": ["By our own rule, a cell is partly crystallised if its cations' strongest Bragg peak is over half a perfect crystal's. Glassy ones have 0.15 to 0.4 of it, and some lie between.", "The hybrid's gaps of these glasses can miss those of real films by about 2 eV either way. Silica's is 9.9 eV against a measured 8.9 (Afanas'ev and Stesmans, 2000), and MgO's barriers on GaN are 2.3 eV for holes and 0.1 for electrons, against a measured 1.2 and 2.8 (Supardan and colleagues, 2019)."], "quench_ps": 15.0, "partly_crystallised": false, "density_g_cm3": 4.519, "optical_permittivity_zz": 3.132, "gap_ev": {"r2scan": 2.782, "hse06": 3.909, "dielectric_dependent_pbe0": 5.328, "dielectric_dependent_pbe0_with_vibrations": 5.008}, "cations": {"Ga": {"anions_around": 4.227, "median_bond_angstrom": 1.867}, "Sr": {"anions_around": 5.8, "median_bond_angstrom": 2.58}}, "largest_force_left_ev_angstrom": 0.027, "structure_from_learned_potential": {"lattice_angstrom": [[11.968, 0.0, 0.0], [0.0, 11.968, 0.0], [0.0, 0.0, 11.968]], "sites_fractional": [["O", 0.7043, 0.8125, 0.8187], ["O", 0.3914, 0.4146, 0.5463], ["O", 0.8363, 0.5035, 0.1177], ["O", 0.8279, 0.862, 0.0367], ["Ga", 0.4414, 0.9556, 0.417], ["O", 0.1902, 0.8291, 0.118], ["Ga", 0.1638, 0.6084, 0.6333], ["O", 0.35, 0.3222, 0.2423], ["Ga", 0.516, 0.3572, 0.8967], ["O", 0.6405, 0.5631, 0.257], ["O", 0.9554, 0.1273, 0.3695], ["O", 0.0596, 0.3401, 0.732], ["Ga", 0.8468, 0.8466, 0.8845], ["O", 0.2301, 0.1922, 0.8564], ["Ga", 0.4181, 0.6732, 0.0007], ["O", 0.314, 0.9008, 0.339], ["Ga", 0.9604, 0.2221, 0.7133], ["Ga", 0.196, 0.581, 0.9105], ["Ga", 0.1851, 0.9942, 0.3553], ["Ga", 0.6722, 0.5111, 0.0976], ["Ga", 0.449, 0.5595, 0.5297], ["Sr", 0.9656, 0.2588, 0.0093], ["Ga", 0.5208, 0.3426, 0.5155], ["Ga", 0.7487, 0.4734, 0.878], ["O", 0.0689, 0.9086, 0.3171], ["Ga", 0.3018, 0.7988, 0.2126], ["Ga", 0.9628, 0.8361, 0.4026], ["O", 0.0317, 0.4912, 0.2779], ["Ga", 0.2093, 0.8416, 0.9688], ["O", 0.8808, 0.4039, 0.8778], ["O", 0.9913, 0.1394, 0.8388], ["Ga", 0.7012, 0.9847, 0.3958], ["O", 0.9992, 0.5777, 0.7064], ["O", 0.6084, 0.0188, 0.0551], ["O", 0.5802, 0.9018, 0.4119], ["O", 0.6039, 0.4793, 0.5069], ["Ga", 0.2753, 0.0538, 0.6], ["Ga", 0.5521, 0.5503, 0.7436], ["O", 0.1317, 0.9712, 0.9508], ["O", 0.5015, 0.9561, 0.8616], ["O", 0.5551, 0.767, 0.0315], ["O", 0.3553, 0.8076, 0.9339], ["Ga", 0.0178, 0.7105, 0.7938], ["Ga", 0.0089, 0.4597, 0.8096], ["O", 0.4022, 0.6913, 0.1657], ["O", 0.9815, 0.9115, 0.5387], ["O", 0.2153, 0.5364, 0.7608], ["O", 0.3152, 0.5638, 0.9942], ["O", 0.4744, 0.4193, 0.7679], ["O", 0.997, 0.691, 0.1341], ["O", 0.4139, 0.5876, 0.3779], ["Ga", 0.4987, 0.1479, 0.7228], ["Ga", 0.4789, 0.8999, 0.0051], ["O", 0.7179, 0.599, 0.976], ["O", 0.5101, 0.6446, 0.8613], ["O", 0.8092, 0.4408, 0.3778], ["O", 0.9698, 0.6898, 0.3901], ["O", 0.1855, 0.0902, 0.4771], ["O", 0.2261, 0.0932, 0.2406], ["Sr", 0.3902, 0.792, 0.7098], ["Ga", 0.2155, 0.2527, 0.2326], ["Ga", 0.8539, 0.1543, 0.2534], ["Sr", 0.0075, 0.9076, 0.1232], ["O", 0.5761, 0.2375, 0.6096], ["Ga", 0.6613, 0.456, 0.3667], ["O", 0.1247, 0.7554, 0.6691], ["Ga", 0.0516, 0.6491, 0.2681], ["O", 0.1462, 0.2933, 0.362], ["O", 0.7018, 0.5176, 0.7425], ["O", 0.7781, 0.0101, 0.8834], ["O", 0.7065, 0.1113, 0.2975], ["O", 0.1631, 0.2603, 0.0881], ["O", 0.4593, 0.0871, 0.3152], ["O", 0.4055, 0.9135, 0.1405], ["Sr", 0.2763, 0.3481, 0.7127], ["O", 0.9935, 0.3472, 0.5024], ["Ga", 0.1303, 0.076, 0.8415], ["Ga", 0.2637, 0.6268, 0.4172], ["Ga", 0.6477, 0.9628, 0.8204], ["Ga", 0.9368, 0.6029, 0.0275], ["O", 0.3806, 0.1192, 0.0534], ["O", 0.0576, 0.5129, 0.9511], ["O", 0.1387, 0.7244, 0.8943], ["Ga", 0.0617, 0.8963, 0.6655], ["Ga", 0.0809, 0.4279, 0.4101], ["O", 0.9039, 0.6886, 0.901], ["Ga", 0.5307, 0.1437, 0.0147], ["O", 0.8897, 0.2908, 0.1988], ["Ga", 0.7635, 0.0017, 0.0398], ["O", 0.3802, 0.9502, 0.5585], ["O", 0.2029, 0.6866, 0.295], ["O", 0.7588, 0.0682, 0.5201], ["Ga", 0.4858, 0.5932, 0.2415], ["Ga", 0.2777, 0.2238, 0.9938], ["O", 0.3603, 0.1623, 0.6662], ["Ga", 0.4407, 0.3578, 0.1317], ["O", 0.3905, 0.335, 0.9872], ["O", 0.5571, 0.2444, 0.1354], ["Ga", 0.0566, 0.2081, 0.4624], ["O", 0.6216, 0.0554, 0.7006], ["O", 0.3061, 0.6592, 0.5611], ["Sr", 0.8358, 0.4561, 0.5872], ["O", 0.87, 0.0818, 0.1174], ["Ga", 0.5727, 0.1885, 0.2804], ["O", 0.6472, 0.3959, 0.9703], ["O", 0.5101, 0.4937, 0.1188], ["O", 0.8411, 0.9287, 0.3743], ["Ga", 0.9073, 0.0405, 0.4925], ["O", 0.8142, 0.2623, 0.6782], ["Ga", 0.7128, 0.1631, 0.63], ["Ga", 0.6383, 0.7142, 0.9156], ["O", 0.5767, 0.3167, 0.3672], ["O", 0.9597, 0.8579, 0.7769], ["O", 0.1564, 0.5343, 0.4887], ["Ga", 0.8888, 0.4341, 0.2478], ["O", 0.1728, 0.9963, 0.7071], ["O", 0.9944, 0.1335, 0.5889], ["O", 0.5122, 0.6467, 0.6346], ["O", 0.535, 0.2019, 0.8692], ["Ga", 0.3658, 0.0487, 0.1928]]}, "structure_after_r2scan": {"lattice_angstrom": [[11.901, -0.165, 0.115], [-0.165, 12.059, -0.019], [0.115, -0.019, 11.889]], "sites_fractional": [["O", 0.7057, 0.8121, 0.8161], ["O", 0.3888, 0.4126, 0.5477], ["O", 0.8351, 0.5012, 0.1164], ["O", 0.8255, 0.8652, 0.0353], ["Ga", 0.4396, 0.9569, 0.4162], ["O", 0.1898, 0.8306, 0.1203], ["Ga", 0.1614, 0.6077, 0.6333], ["O", 0.3526, 0.3162, 0.2449], ["Ga", 0.5179, 0.356, 0.8954], ["O", 0.6406, 0.5652, 0.2569], ["O", 0.9577, 0.126, 0.367], ["O", 0.062, 0.3384, 0.7354], ["Ga", 0.8478, 0.8475, 0.8829], ["O", 0.2311, 0.1885, 0.8575], ["Ga", 0.4177, 0.6731, 0.0025], ["O", 0.3112, 0.9007, 0.3413], ["Ga", 0.9601, 0.2205, 0.715], ["Ga", 0.1955, 0.5829, 0.9116], ["Ga", 0.1828, 0.992, 0.3572], ["Ga", 0.6719, 0.5111, 0.0983], ["Ga", 0.4466, 0.5583, 0.5316], ["Sr", 0.9689, 0.2648, 0.0071], ["Ga", 0.5193, 0.343, 0.5183], ["Ga", 0.7498, 0.4776, 0.8774], ["O", 0.0665, 0.9043, 0.3195], ["Ga", 0.3011, 0.7991, 0.2135], ["Ga", 0.9549, 0.8324, 0.4032], ["O", 0.0324, 0.4923, 0.2764], ["Ga", 0.2108, 0.8421, 0.9701], ["O", 0.8788, 0.4056, 0.8727], ["O", 0.9912, 0.138, 0.8399], ["Ga", 0.6999, 0.9846, 0.3925], ["O", 0.0003, 0.5779, 0.7049], ["O", 0.6103, 0.0219, 0.0531], ["O", 0.5766, 0.9014, 0.4091], ["O", 0.6018, 0.4815, 0.5088], ["Ga", 0.2762, 0.0563, 0.5988], ["Ga", 0.5526, 0.5518, 0.7443], ["O", 0.1321, 0.968, 0.9508], ["O", 0.5036, 0.9523, 0.8609], ["O", 0.5575, 0.769, 0.0331], ["O", 0.3572, 0.8053, 0.9371], ["Ga", 0.0201, 0.7124, 0.793], ["Ga", 0.0114, 0.4608, 0.8072], ["O", 0.4015, 0.6914, 0.1683], ["O", 0.975, 0.909, 0.5392], ["O", 0.2119, 0.5359, 0.7611], ["O", 0.3122, 0.5633, 0.9962], ["O", 0.4766, 0.418, 0.7673], ["O", 0.9939, 0.6917, 0.1364], ["O", 0.4131, 0.5856, 0.3787], ["Ga", 0.4999, 0.1489, 0.7215], ["Ga", 0.4828, 0.8991, 0.0067], ["O", 0.7187, 0.6012, 0.9779], ["O", 0.5116, 0.6419, 0.8656], ["O", 0.8077, 0.443, 0.3771], ["O", 0.9621, 0.6872, 0.3906], ["O", 0.1865, 0.0899, 0.4773], ["O", 0.225, 0.0902, 0.2406], ["Sr", 0.3906, 0.7939, 0.7105], ["Ga", 0.216, 0.2481, 0.2345], ["Ga", 0.8568, 0.1549, 0.2522], ["Sr", 0.0056, 0.9088, 0.1257], ["O", 0.5798, 0.2393, 0.6084], ["Ga", 0.6598, 0.4596, 0.3669], ["O", 0.1256, 0.7566, 0.6643], ["Ga", 0.05, 0.65, 0.2693], ["O", 0.1456, 0.295, 0.3624], ["O", 0.7032, 0.5224, 0.7424], ["O", 0.7809, 0.01, 0.8785], ["O", 0.7068, 0.1127, 0.2966], ["O", 0.1634, 0.2551, 0.0901], ["O", 0.4589, 0.0878, 0.3167], ["O", 0.4078, 0.9141, 0.143], ["Sr", 0.2769, 0.3476, 0.7179], ["O", 0.9891, 0.3462, 0.5025], ["Ga", 0.128, 0.0729, 0.8423], ["Ga", 0.2642, 0.6269, 0.417], ["Ga", 0.6499, 0.9615, 0.8158], ["Ga", 0.9359, 0.6043, 0.0274], ["O", 0.3824, 0.1171, 0.053], ["O", 0.0548, 0.5146, 0.9521], ["O", 0.1426, 0.725, 0.8913], ["Ga", 0.0624, 0.8952, 0.6606], ["Ga", 0.0783, 0.4275, 0.4082], ["O", 0.9052, 0.6905, 0.9021], ["Ga", 0.5341, 0.1446, 0.014], ["O", 0.8929, 0.2919, 0.1991], ["Ga", 0.7658, 0.0047, 0.0362], ["O", 0.38, 0.9526, 0.5604], ["O", 0.2018, 0.688, 0.2976], ["O", 0.7586, 0.0675, 0.517], ["Ga", 0.4858, 0.5946, 0.241], ["Ga", 0.2794, 0.2184, 0.9952], ["O", 0.3625, 0.1652, 0.6643], ["Ga", 0.4433, 0.3555, 0.1326], ["O", 0.3912, 0.3333, 0.9882], ["O", 0.5599, 0.2455, 0.1352], ["Ga", 0.0548, 0.2096, 0.4632], ["O", 0.621, 0.0563, 0.6993], ["O", 0.3064, 0.658, 0.562], ["Sr", 0.8341, 0.456, 0.5874], ["O", 0.8732, 0.0843, 0.1143], ["Ga", 0.5744, 0.1903, 0.2811], ["O", 0.6474, 0.3975, 0.9707], ["O", 0.5082, 0.4945, 0.1193], ["O", 0.8385, 0.9265, 0.3709], ["Ga", 0.9074, 0.0372, 0.4902], ["O", 0.8155, 0.2613, 0.68], ["Ga", 0.7143, 0.1634, 0.6264], ["Ga", 0.6407, 0.7143, 0.9172], ["O", 0.5772, 0.3178, 0.3681], ["O", 0.9629, 0.8576, 0.7768], ["O", 0.1527, 0.5352, 0.4875], ["Ga", 0.8884, 0.4344, 0.2459], ["O", 0.1714, 0.9971, 0.7057], ["O", 0.9928, 0.1323, 0.5888], ["O", 0.5102, 0.6466, 0.6369], ["O", 0.5364, 0.2026, 0.8681], ["Ga", 0.3663, 0.048, 0.1936]]}, "run_times": ["r²SCAN and HSE06 on the channel's crystal in our DFT code (4 atoms): 11 s on 16 vCPUs (Intel Xeon).", "melt, quench and vibrations of the glass with PET-MAD, 6 runs (120 atoms): 3,302 to 3,759 s each on 4 vCPUs (AMD EPYC).", "r²SCAN relaxation of the glass in our DFT code, 6 runs (120 atoms): 122 to 417 s each on 16 vCPUs (AMD EPYC, Intel Xeon).", "levels of the glass in our DFT code, once with HSE06 and twice with dielectric-dependent PBE0, 6 runs (120 atoms): 398 to 7,417 s each on 16 vCPUs (AMD EPYC, Intel Xeon).", "melt and quench of the insulator on the channel with PET-MAD, 10 runs (302 atoms): 1,007 to 2,652 s each on 16 vCPUs (AMD EPYC, Intel Xeon).", "r²SCAN relaxation of the stack in our DFT code, 10 runs (392 atoms): 296 to 719 s each on 16 vCPUs (AMD EPYC, Intel Xeon)."]}